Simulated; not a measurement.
{"formula": "SrCa5S6", "space_group": "C2/m", "property": "Seebeck coefficient against doping and temperature", "of": {"carriers": "electrons"}, "method": {"name": "Boltzmann equation at a constant relaxation time, on HSE06's bands with spin–orbit coupling, as our own script fitted them to its levels and r²SCAN's", "program": "The DFT code and BoltzTraP2 26.3.1", "known_error": "In our only tests with gaps over 1 eV in r²SCAN, on three oxides and TiCoSb, whose gaps reach 2.2 eV, it fell short of all 14 measured coefficients, typically by a third."}, "notes": ["BoltzTraP2 interpolated the bands from 447 k-points that symmetry leaves distinct, and misses further points near the edges by about 1 meV.", "Each mass is that of one parabolic band with as many electrons and the same conductivity or Seebeck coefficient.", "The values without an axis are for grains of all orientations side by side. In so low a symmetry the axes are the conductivity's principal ones, which are found anew at each doping and temperature.", "While one sign of carrier conducts, the coefficient depends on how the relaxation time changes with energy, and not on its length. The second set of values has scattering in proportion to the density of states, which in doped crystals missed measurements by more, nearly always falling short, and sometimes had the wrong sign.", "The highest power factor is sought among the dopings of 10¹⁷ to 10²¹ per cm³ that give the coefficient the carriers' own sign, and leave the Fermi level within 0.5 eV of the gap.", "Doping only moves the Fermi level in the static crystal's bands, which is crude at 10²¹ per cm³. Phonon drag and polarons are left out, and whether the crystal can be so doped or so heated isn't calculated.", "The remaining notes are on the crystal's structure and ground state.", "The gap in r²SCAN is typically 20 to 30% too narrow, by our tests."], "structure": {"cell": {"a": 7.053, "b": 12.215, "c": 7.05, "beta": 109.49}, "sites": [["Sr", "2a", 0, 0, 0], ["Ca", "2d", 0, 0.5, 0.5], ["Ca", "4g", 0, 0.3331, 0], ["Ca", "4h", 0, 0.1664, 0.5], ["S", "4i", 0.2561, 0, 0.7447], ["S", "8j", 0.2446, 0.3294, 0.746]], "relaxed_in": "r²SCAN", "starting_structure": "a calculated one from the Alexandria database"}, "values": {"net_doping_per_cm3": [1e+18, 1e+19, 1e+20, 1e+21], "seebeck_coefficient_microvolt_per_K": {"300 K": [-495, -300, -125, -28], "600 K": [-586, -389, -200, -55], "900 K": [-637, -440, -246, -81]}, "seebeck_coefficient_with_scattering_by_density_of_states_microvolt_per_K": {"300 K": [-446, -253, -91, -14], "600 K": [-539, -342, -159, -31], "900 K": [-591, -394, -203, -50]}, "seebeck_coefficient_by_axis_microvolt_per_K": {"best conducting": {"300 K": [-495, -300, -125, -28], "600 K": [-587, -389, -200, -60], "900 K": [-639, -441, -247, -89]}, "second": {"300 K": [-496, -300, -125, -30], "600 K": [-586, -389, -200, -53], "900 K": [-638, -440, -246, -76]}, "third": {"300 K": [-495, -300, -125, -26], "600 K": [-586, -388, -199, -53], "900 K": [-636, -438, -244, -79]}}, "conductivity_over_relaxation_time_1e18_per_ohm_m_s": {"300 K": [0.068, 0.68, 6.7, 63], "600 K": [0.067, 0.67, 6.6, 62], "900 K": [0.066, 0.66, 6.5, 60]}, "conductivity_over_relaxation_time_by_axis_1e18_per_ohm_m_s": {"best conducting": {"300 K": [0.069, 0.69, 6.8, 66], "600 K": [0.068, 0.68, 6.7, 64], "900 K": [0.067, 0.67, 6.6, 63]}, "second": {"300 K": [0.068, 0.68, 6.7, 64], "600 K": [0.067, 0.67, 6.7, 63], "900 K": [0.066, 0.66, 6.5, 60]}, "third": {"300 K": [0.068, 0.68, 6.7, 60], "600 K": [0.066, 0.66, 6.6, 59], "900 K": [0.065, 0.65, 6.4, 57]}}, "fermi_level_above_the_conduction_band_bottom_eV": {"300 K": [-0.08, -0.02, 0.07, 0.35], "600 K": [-0.22, -0.1, 0.04, 0.34], "900 K": [-0.38, -0.2, -0.01, 0.33]}, "conductivity_mass_in_electron_masses": {"300 K": [0.41, 0.41, 0.42, 0.45], "600 K": [0.42, 0.42, 0.42, 0.45], "900 K": [0.43, 0.43, 0.43, 0.47]}, "seebeck_mass_in_electron_masses": {"300 K": [1.0, 1.0, 1.0, 0.94], "600 K": [1.0, 1.0, 1.0, 0.94], "900 K": [1.0, 1.0, 1.0, 0.95]}, "highest_power_factor_over_relaxation_time_1e10_W_per_m_K2_s": {"300 K": 11, "600 K": 29, "900 K": 50}, "doping_at_that_power_factor_per_cm3": {"300 K": 1e+20, "600 K": 2e+20, "900 K": 4e+20}, "seebeck_coefficient_at_that_power_factor_microvolt_per_K": {"300 K": -128, "600 K": -136, "900 K": -148}, "gap_of_these_bands_eV": 3.39}, "ground_state": {"method": "r²SCAN", "program": "dft", "energy_above_hull_meV_per_atom": 10, "magnetic_order": "none"}, "notes_on_the_results": {"notes": ["The bands are r²SCAN's, corrected by a fit to HSE06's own levels at 39 k-points. Near the edges the fit misses a point that is left out of it by about 2 meV, on average.", "The bands have a gap of 3.39 eV, against a gap of 2.79 eV in r²SCAN with spin–orbit coupling.", "Within 0.3 eV of their bottom, the conduction bands have minima at the zone-boundary point k = (0, 1, 0) (one valley) and at the zone-boundary point k = (0.5, 0.5, −0.5) (2 valleys). Here k is in the reciprocal axes of the conventional cell. Valleys with a barrier of under 15 meV between them count as one."]}, "run_times": {"this_property": ["r²SCAN+SOC single point with band energies, 7 runs (12 atoms, 36 k-points): from 10 s (bands at 8 k-points) to 39 s (bands at 117 k-points) on 16 vCPUs (AMD EPYC), summing to 3.4 min.", "Gaussian-process model of a hybrid's correction to the bands, 3 runs: 3 s each on 4 vCPUs (AMD EPYC), summing to 9 s.", "HSE06+SOC single point with band energies, 2 runs (12 atoms, 18 k-points, light settings): 69 s (bands at 13 k-points) and 91 s (bands at 18 k-points) on 16 vCPUs (AMD EPYC).", "BoltzTraP2, band interpolation and Boltzmann transport (12 atoms, 13 bands, 447 irreducible k-points): 8 s on 4 vCPUs (AMD EPYC).", "BoltzTraP2, band interpolation and search for valleys (12 atoms, 13 bands, 447 irreducible k-points): 4 s on 4 vCPUs (AMD EPYC).", "Together these used 98 vCPU-minutes."]}}